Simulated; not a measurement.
{"material": "amorphous SiO₂/largely crystalline HfO₂ with an oxide layer of 75% Ti and 25% Tc", "family": "dipole layers between amorphous silica and largely crystalline hafnia", "design": {"dopant": "Tc", "codopant": "Ti", "share": 75}, "added_cations_1e14_per_cm2": {"Tc": 1.81, "Ti": 5.44}, "method": "Learned potentials made this structure. NEP89 quenched the two films, and PET-MAD relaxed them, and then, with every mass set to 25 u, melted the middle of the stack at 5000 K, held it at 3200 K for 4.5 ps, cooled it to 1400 K in 9 ps and then to 100 K, and relaxed it. r²SCAN at 500 eV (PAW, Γ point, dipole correction) then relaxed it for up to 12 steps, towards 0.12 eV/Å. Atoms tagged 0 stayed where the potentials put them, and those tagged 2 moved as one body. The undoped stacks' and crystalline oxides' values were calculated beforehand in the DFT code, with the same PAW files. A threshold shift is the vacuum step of a blank, which is the same stack with a layer of HfO₂, less this stack's. In trials with Tc alone, no chain of bonds joined the silica to the hafnia in 8 of 11 cells. The shift of such a cell is that of two separate faces with the oxide between them, and not of a bonded gate stack.", "check_against_measurements": "This method missed its check: for six elements, differences between mean shifts were 0.32 V off, where 0.25 was allowed and predicting no change gives 0.44. That supports a large change's direction, and not its size. The other quantities are unchecked. No measured shift was compared for Tc. Measured with Ti alone, in other stacks: about +0.25 V for 1 nm of its oxide (Maeng et al., Applied Physics Letters 96, 082905, 2010).", "limits": "There is no silicon channel, gate metal or fixed charge, and the layer was put at the interface by hand. The potentials have no explicit long-range electrostatics. PET-MAD's energies favour large dipoles more than r²SCAN's do, so it probably exaggerates differences between layers. The slab's free faces can set its gap. The melt's height is fixed by an assumed volume for each oxide, which the added thickness mostly repeats.", "note": "This is one small glass. Its step scatters from glass to glass by 0.6 to 1.2 V, depending on the layer, so only the mean of many is a prediction. A state's shares are as the DFT code divides it among the atoms, and another division would give other shares.", "zero_of_the_shifts": "The blank only adds HfO₂ to HfO₂, which should shift nothing, yet its vacuum step lies 0.26 ± 0.05 V from that of the stack with no layer, for an unknown cause. So the zero of these shifts is unsure by about that much, and those from the blank were mostly more negative than the measured ones.", "threshold_shift_of_all_cells_V": {"mean": -0.349, "standard_error": 0.079, "cells": 114, "mean_from_the_stack_with_no_layer": -0.101}, "r2SCAN": {"vacuum_step_hafnia_less_silica_eV": -1.367, "slab_gap_eV": 2.172, "highest_filled_state_shares": {"O": 0.95, "Si": 0.0, "Hf": 0.05, "Ti": 0.0, "Tc": 0.0}, "lowest_empty_state_shares": {"O": 0.45, "Si": 0.01, "Hf": 0.0, "Ti": 0.03, "Tc": 0.5}, "threshold_shift_V": -0.05, "largest_force_left_eV_per_angstrom": 0.089, "dopants": {"Tc": {"effective_coordination_number": 4.14, "oxygen_bond_angstrom": 1.735, "share_of_its_oxygens_on_Si": 0.22, "share_of_its_oxygens_on_Hf": 0.11}, "Ti": {"effective_coordination_number": 4.3, "oxygen_bond_angstrom": 1.873, "share_of_its_oxygens_on_Si": 0.35, "share_of_its_oxygens_on_Hf": 0.4}}, "Si_O_Si_bridges": 43, "oxygens_on_one_Si": 10, "O_O_bonds": 0}, "structure_from_the_learned_potentials": {"cell_angstrom": [10.5, 10.5, 30.0], "elements": "O O O O O O Si O O O O O Si Si O O Si O O Si O O Si Si O O O Si O Si Si O O O O O Si O O O Si O O Si Si Si O Si Si Si Si Si O O Si Si O O O O O Si O O Si O O O O O O O Hf O Hf Hf O Hf Hf Hf O Hf O O O O O O O Hf Hf O Hf Hf O O O O Hf O O O Hf O O O O Hf O O O O O Hf O O O Hf Hf Hf O Hf O O O Hf Hf O O O O O O O O O O Hf Hf O O O Hf O O Ti O Ti O O Tc Ti O O O Ti O O O Ti O O O O O O O Ti Tc O O", "tags": "110111010000111101000011111101010110011010100010111110011111100110000001211121212222122121212111212211212112111221112111122221221122122221211122111111111111111111111111111", "positions_angstrom": [[9.459, 6.598, 14.698], [10.267, 3.384, 11.026], [5.738, 10.232, 6.391], [0.13, 3.847, 15.914], [6.067, 0.953, 15.047], [4.003, 10.372, 10.879], [6.43, 6.566, 7.62], [5.768, 7.629, 11.083], [1.25, 0.537, 7.504], [0.655, 1.933, 5.384], [3.642, 8.702, 6.83], [6.142, 5.999, 9.141], [5.103, 3.008, 12.647], [4.984, 6.616, 10.134], [10.046, 1.3, 9.169], [4.087, 5.67, 11.096], [0.728, 7.141, 8.021], [2.192, 1.577, 9.639], [9.621, 7.134, 5.474], [8.644, 1.46, 8.359], [10.139, 5.967, 7.778], [3.02, 0.403, 5.712], [0.015, 4.67, 12.06], [9.773, 2.36, 12.278], [5.046, 9.124, 16.261], [1.88, 5.545, 17.206], [10.422, 0.939, 12.779], [4.934, 0.256, 15.981], [0.461, 9.756, 5.279], [3.089, 5.166, 12.278], [0.999, 1.764, 8.541], [1.548, 5.09, 11.838], [2.16, 6.698, 7.368], [9.629, 6.048, 12.162], [6.077, 3.393, 11.366], [4.944, 6.432, 6.905], [1.363, 0.512, 5.888], [7.796, 2.558, 9.263], [7.752, 9.236, 15.086], [7.773, 0.113, 8.133], [3.127, 0.211, 9.561], [8.379, 9.39, 5.962], [4.529, 6.343, 17.029], [7.14, 9.61, 7.019], [4.124, 10.233, 6.769], [3.674, 7.267, 7.54], [5.77, 3.356, 14.07], [10.28, 2.947, 6.369], [9.054, 7.185, 13.24], [0.312, 9.825, 12.78], [1.585, 8.434, 10.548], [7.141, 2.321, 10.72], [10.108, 3.638, 13.317], [0.056, 8.493, 7.425], [9.87, 8.713, 5.972], [5.368, 0.315, 11.614], [0.588, 9.513, 11.225], [0.891, 7.28, 9.643], [3.656, 3.696, 12.591], [8.414, 0.261, 17.28], [6.314, 0.955, 10.488], [9.252, 5.818, 6.422], [8.962, 2.128, 6.907], [9.685, 8.686, 13.12], [6.115, 8.152, 12.561], [9.746, 4.379, 5.778], [3.961, 7.389, 9.135], [6.796, 8.162, 7.683], [7.65, 5.815, 6.827], [4.055, 0.388, 8.262], [0.745, 3.134, 7.684], [2.277, 9.358, 9.413], [5.149, 6.643, 23.191], [8.888, 4.121, 20.294], [5.268, 0.467, 19.308], [8.415, 5.768, 19.185], [5.149, 2.759, 24.664], [6.869, 8.351, 20.615], [3.399, 4.055, 24.294], [1.459, 0.296, 18.934], [1.649, 2.76, 24.667], [6.9, 9.306, 24.292], [10.399, 0.276, 22.906], [6.899, 2.806, 22.71], [8.745, 7.957, 17.264], [5.152, 8.011, 24.662], [5.149, 10.452, 24.716], [4.233, 9.169, 18.77], [3.397, 2.804, 22.709], [1.742, 5.559, 19.407], [3.399, 9.306, 24.292], [1.765, 9.426, 20.421], [6.897, 4.055, 24.294], [0.03, 2.929, 20.536], [5.049, 0.95, 17.4], [2.197, 9.529, 17.321], [3.399, 0.278, 22.902], [7.027, 1.66, 19.212], [8.647, 6.642, 23.192], [10.403, 8.056, 22.706], [8.691, 9.389, 20.922], [8.721, 1.676, 21.098], [10.4, 9.303, 24.293], [3.208, 7.013, 19.029], [3.4, 5.528, 22.905], [3.044, 3.87, 15.82], [5.15, 2.027, 20.952], [1.649, 6.642, 23.19], [1.565, 1.598, 21.06], [2.792, 7.68, 15.531], [10.268, 9.481, 18.941], [8.65, 8.01, 24.663], [8.649, 10.452, 24.721], [7.097, 2.992, 20.607], [10.322, 1.489, 19.096], [10.454, 9.691, 15.705], [10.4, 2.803, 22.712], [8.649, 0.283, 19.448], [10.41, 8.162, 20.524], [3.206, 2.828, 20.599], [3.261, 1.29, 19.268], [5.15, 1.392, 23.192], [3.4, 8.055, 22.707], [1.649, 5.201, 24.717], [5.149, 5.202, 24.719], [5.076, 5.913, 19.075], [1.649, 1.392, 23.194], [8.65, 2.761, 24.667], [6.524, 4.571, 19.518], [6.812, 7.044, 19.0], [8.646, 5.201, 24.72], [6.898, 5.528, 22.904], [1.682, 6.946, 21.07], [6.903, 8.056, 22.706], [1.649, 8.01, 24.661], [6.902, 0.28, 22.904], [1.65, 10.451, 24.72], [3.469, 8.359, 20.607], [10.398, 4.056, 24.296], [8.631, 5.222, 17.305], [5.096, 6.878, 20.948], [8.567, 6.906, 21.004], [8.651, 1.393, 23.195], [10.397, 5.528, 22.906], [3.055, 5.992, 13.722], [1.527, 3.427, 16.861], [3.483, 0.355, 15.235], [9.229, 5.022, 15.646], [4.766, 8.051, 13.493], [8.526, 1.729, 14.813], [7.094, 2.543, 15.161], [1.803, 10.448, 15.79], [8.225, 2.069, 11.915], [6.282, 9.743, 12.393], [1.453, 1.443, 16.801], [3.131, 5.676, 15.919], [10.405, 6.51, 19.24], [1.091, 3.647, 18.694], [1.632, 9.586, 13.763], [3.795, 8.254, 17.206], [6.94, 2.795, 16.796], [1.593, 4.215, 20.994], [2.434, 7.848, 11.827], [7.859, 4.236, 14.833], [3.718, 4.445, 19.484], [4.874, 1.424, 12.657], [7.437, 7.362, 13.053], [2.983, 7.952, 13.637], [8.847, 9.367, 16.346], [5.134, 9.564, 21.009], [6.907, 9.701, 19.139]]}, "structure_after_r2SCAN": {"cell_angstrom": [10.5, 10.5, 30.0], "elements": "O O O O O O Si O O O O O Si Si O O Si O O Si O O Si Si O O O Si O Si Si O O O O O Si O O O Si O O Si Si Si O Si Si Si Si Si O O Si Si O O O O O Si O O Si O O O O O O O Hf O Hf Hf O Hf Hf Hf O Hf O O O O O O O Hf Hf O Hf Hf O O O O Hf O O O Hf O O O O Hf O O O O O Hf O O O Hf Hf Hf O Hf O O O Hf Hf O O O O O O O O O O Hf Hf O O O Hf O O Ti O Ti O O Tc Ti O O O Ti O O O Ti O O O O O O O Ti Tc O O", "tags": "110111010000111101000011111101010110011010100010111110011111100110000001211121212222122121212111212211212112111221112111122221221122122221211122111111111111111111111111111", "positions_angstrom": [[9.502, 6.915, 14.648], [10.208, 3.591, 10.92], [5.738, 10.232, 6.391], [0.138, 4.239, 15.803], [6.062, 1.318, 14.962], [3.987, 10.45, 10.894], [6.43, 6.566, 7.62], [5.823, 7.742, 11.019], [1.25, 0.537, 7.504], [0.655, 1.933, 5.384], [3.642, 8.702, 6.83], [6.142, 5.999, 9.141], [5.083, 3.193, 12.532], [5.02, 6.681, 10.134], [10.043, 1.312, 9.179], [4.118, 5.816, 11.16], [0.728, 7.141, 8.021], [2.19, 1.598, 9.633], [9.621, 7.134, 5.474], [8.644, 1.46, 8.359], [10.139, 5.967, 7.778], [3.02, 0.403, 5.712], [-0.01, 4.834, 11.998], [9.733, 2.541, 12.163], [4.94, 9.567, 16.119], [1.823, 5.962, 17.094], [10.401, 1.119, 12.617], [4.851, 0.696, 15.85], [0.461, 9.756, 5.279], [3.064, 5.327, 12.296], [0.999, 1.764, 8.541], [1.533, 5.24, 11.825], [2.16, 6.698, 7.368], [9.624, 6.224, 12.131], [6.012, 3.54, 11.209], [4.944, 6.432, 6.905], [1.363, 0.512, 5.888], [7.8, 2.614, 9.187], [7.705, 9.693, 14.891], [7.773, 0.113, 8.133], [3.127, 0.237, 9.557], [8.379, 9.39, 5.962], [4.499, 6.761, 16.938], [7.14, 9.61, 7.019], [4.124, 10.233, 6.769], [3.674, 7.267, 7.54], [5.815, 3.663, 13.89], [10.28, 2.947, 6.369], [9.058, 7.397, 13.169], [0.304, 10.018, 12.652], [1.549, 8.505, 10.499], [7.097, 2.453, 10.626], [10.105, 3.771, 13.229], [0.056, 8.493, 7.425], [9.87, 8.713, 5.972], [5.357, 0.461, 11.571], [0.579, 9.641, 11.111], [0.866, 7.316, 9.637], [3.614, 3.841, 12.576], [8.324, 0.682, 17.134], [6.267, 1.086, 10.412], [9.252, 5.818, 6.422], [8.962, 2.128, 6.907], [9.668, 8.896, 13.008], [6.122, 8.31, 12.496], [9.746, 4.379, 5.778], [3.961, 7.389, 9.135], [6.796, 8.162, 7.683], [7.65, 5.815, 6.827], [4.055, 0.388, 8.262], [0.745, 3.134, 7.684], [2.311, 9.371, 9.374], [5.059, 7.15, 23.057], [8.811, 4.59, 20.177], [5.182, 0.964, 19.175], [8.339, 6.237, 19.098], [5.058, 3.266, 24.53], [6.784, 8.844, 20.479], [3.308, 4.562, 24.16], [1.369, 0.775, 18.769], [1.559, 3.267, 24.533], [6.81, 9.813, 24.158], [10.309, 0.783, 22.772], [6.808, 3.312, 22.576], [8.708, 8.4, 17.054], [5.061, 8.518, 24.528], [5.058, 10.958, 24.582], [4.146, 9.645, 18.631], [3.306, 3.311, 22.575], [1.677, 6.031, 19.291], [3.308, 9.813, 24.158], [1.683, 9.907, 20.266], [6.806, 4.562, 24.16], [-0.055, 3.395, 20.414], [4.94, 1.424, 17.256], [2.133, 9.941, 17.153], [3.308, 0.784, 22.768], [6.944, 2.142, 19.074], [8.556, 7.148, 23.058], [10.312, 8.563, 22.572], [8.612, 9.871, 20.772], [8.637, 2.149, 20.959], [10.309, 9.81, 24.159], [3.131, 7.488, 18.892], [3.31, 6.035, 22.771], [3.07, 4.213, 15.835], [5.06, 2.521, 20.81], [1.558, 7.148, 23.056], [1.472, 2.078, 20.932], [2.757, 8.008, 15.428], [10.191, 9.946, 18.79], [8.559, 8.517, 24.529], [8.558, 10.959, 24.587], [7.018, 3.46, 20.476], [10.236, 1.961, 18.955], [10.388, 10.184, 15.515], [10.309, 3.31, 22.578], [8.565, 0.755, 19.3], [10.342, 8.646, 20.382], [3.107, 3.309, 20.46], [3.17, 1.758, 19.14], [5.06, 1.899, 23.057], [3.31, 8.562, 22.573], [1.558, 5.708, 24.583], [5.058, 5.708, 24.585], [5.018, 6.384, 18.975], [1.558, 1.898, 23.06], [8.56, 3.268, 24.533], [6.456, 5.058, 19.422], [6.748, 7.526, 18.872], [8.555, 5.708, 24.586], [6.807, 6.034, 22.77], [1.614, 7.438, 20.932], [6.812, 8.563, 22.572], [1.558, 8.517, 24.527], [6.811, 0.786, 22.77], [1.559, 10.958, 24.585], [3.381, 8.85, 20.474], [10.307, 4.562, 24.162], [8.58, 5.591, 17.252], [5.008, 7.379, 20.819], [8.488, 7.393, 20.878], [8.56, 1.9, 23.061], [10.306, 6.035, 22.772], [3.028, 6.196, 13.711], [1.519, 3.802, 16.78], [3.417, 0.837, 15.075], [9.21, 5.376, 15.614], [4.758, 8.225, 13.405], [8.543, 2.062, 14.748], [7.105, 2.889, 15.042], [1.755, 10.86, 15.634], [8.171, 2.254, 11.844], [6.291, 9.898, 12.326], [1.387, 1.829, 16.703], [3.118, 6.037, 15.865], [10.332, 6.98, 19.121], [1.13, 4.044, 18.609], [1.63, 9.815, 13.635], [3.728, 8.675, 17.107], [6.904, 3.177, 16.669], [1.49, 4.71, 20.879], [2.383, 7.954, 11.789], [7.884, 4.587, 14.721], [3.651, 4.944, 19.405], [4.887, 1.604, 12.591], [7.437, 7.544, 13.034], [2.966, 8.178, 13.555], [8.783, 9.822, 16.16], [5.039, 10.066, 20.863], [6.813, 10.184, 19.003]]}, "run_times": ["melt and quench of 2 cells with the learned potential PET-MAD, 64 runs (171 atoms): 2,274 to 5,690 s each on 4 vCPUs (AMD EPYC, Intel Xeon).", "r²SCAN relaxation, 128 runs (171 atoms): 137 to 883 s each on 16 vCPUs (AMD EPYC, Intel Xeon).", "HSE06 single point, 3 runs (171 atoms): 1,009 to 1,162 s each on 16 vCPUs (AMD EPYC)."]}